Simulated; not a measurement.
{"film": "amorphous InGaZnO₄", "defect": "two H in an oxygen vacancy", "method": "Plane-wave PAW DFT in VASP 6.6.1, with the potentials In_d, Ga_d_GW, Zn, O and H, at 450 eV, in a periodic amorphous cell of about 72 metal atoms, made self-consistent at the one k-point (¼, ¼, ¼). Each run begins with a rough one in PBEsol, which in a charged cell gives a BRMIX warning, as it starts from neutral atoms. Every run is a single point at a structure that r²SCAN relaxed in our DFT code, in a cell that a learned potential had quenched. A defect's structure is a minimum from a search about one site. It needn't be the lowest there, nor its charge the stable one. The cell has one defect for about 100 O, and a uniform background cancels any charge. Its O are matched to the perfect film's by the least movement, which also names any vacant site, and a distance from the defect is from the nearest of that site and its H. r²SCAN and LAK are meta-GGAs, and HSE06 is a screened hybrid. A shift is a core electron's binding energy, as XPS sees it, less its element's mean in the perfect cell. An initial-state shift has no hole, and is that of the depth of r²SCAN's 1s level, for the metals too. A shift with the hole comes from the cost in total energy of taking an electron from one atom's O 1s, In 3d, Ga 2p or Zn 2p shell and out of the cell, while the valence electrons relax, without spin, and the atoms and the other core electrons are held. That cost less the 1s level's depth is set against its mean over eight O, or two atoms of that metal, drawn at random from the perfect cell, and the difference is added to the initial-state shift. A defect's cell is aligned with the perfect one on the levels of the half of the atoms that lie furthest from the defect. The atoms described are any hydroxyl's O, the nearest metal to any H on metal and, where electrons are trapped, the nearby metal or pair of metals whose spheres gain most s electrons in r²SCAN. Beside an H, those must also match the metals that hold the electrons in our DFT code. If that leaves no O or no metal, the most changed one is added, which is that within 4 Å whose 1s level the defect moves most, up or down. In, Ga and Zn count as bonded to O within 2.65, 2.35 and 2.5 Å, and to H within 2.45, 2.2 and 2.25, and H to O within 1.3.", "film's_making": "The film is modelled by 8 cubic, periodic and stoichiometric cells of 168 atoms, with no surface and no hydrogen of their own. A learned potential cooled each from a melt, at 10 K/ps from 1,900 to 700 K, at no pressure. r²SCAN relaxed the cells to zero pressure, though a cube keeps a shear stress of about 1 GPa, and aged them: it put a vacancy (neutral, and +2) or a proton at each O, or a hydride beside each metal atom, relaxed, undid that and relaxed again, and kept any form that was over 0.04 eV lower with no O–O or metal–metal bond. A wider search can still find lower ones. A sputtered or ALD film isn't made so, and its structure may differ.", "known_errors": "An initial-state shift can have the wrong sign beside a defect: in our first 450 or so defects, r²SCAN's hole added 0.4 to 1.0 eV at a hydroxyl, and took 0.3 to 1.0 eV from a metal with trapped electrons, 0.2 ± 0.1 from a hydride's metal and 0.1 ± 0.2 from an O beside a vacancy. Beside a charged defect that was alone, with no free carriers, the shifts would be roughly 0.2 eV higher for each positive charge and lower for each negative one, which can be 100% of them, and that isn't added. The few drawn atoms leave the zero of the shifts with a hole unsure by about 0.04 eV, or 8% of a shift of 0.5 eV. In five defects' cells, a cutoff of 600 eV or four k-points moved r²SCAN's shifts by at most 0.01 eV, or 2% of their mean size. Between gases, such shifts were within about 5% of those of PySCF with all electrons, though each metal had only two or three gases. No larger cell was tried, and no second code has repeated a film.", "lab_check": "Against hydroxyls' measured O 1s shifts in eight crystalline hydroxides and oxyhydroxides, r²SCAN's were 14% (0.16 eV) off on average, mostly too small, which passes our bar of 25%. LAK's and HSE06's were 12% off. In amorphous InGaZnO₄, ZnGa₂O₄ and ZnAl₂O₄, seven separations of O 1s from a metal's line, less the same in that metal's own oxide, were 92% (0.23 eV) off in r²SCAN, which misses that bar, though the sources themselves scatter by 0.1 to 0.3 eV. The shifts of metal–metal bonds in GaSe and InSe had the right sign and were 33% too small, but are too few for a test. No shift at a vacancy or a hydride was checked.", "series": "XPS shifts: pairs of H in oxygen vacancies in amorphous InGaZnO₄", "cell": {"name": "cell 2, site 136", "atoms_with_no_defect": "In24 Ga24 Zn24 O96", "side_Å": 12.93, "film's_density_g/cm³": 5.84}, "charge": "0", "hydrogen_is": "two H on metals", "metals_about_the_vacant_site_in_the_perfect_film": "GaZn2", "atoms_within_4_Å_of_the_defect_or_described_below,_by_their_numbers_in_this_cell,_xyz_in_Å": "the vacant site: 1.04 0.46 -1.18; H 167: 0.00 0.00 0.00; H 168: 2.40 0.49 -0.97; Zn 71: 1.43 -0.74 -0.30; Zn 51: -1.29 1.03 -0.02; Zn 52: 3.61 1.42 -1.70; O 114: -0.92 1.77 1.79; O 165: 0.55 -2.35 -1.31; O 95: 4.16 0.86 1.24; O 138: -2.24 -0.48 -1.76; O 113: 2.98 -1.60 -2.88; O 121: 3.43 1.21 -3.60; O 152: 4.64 -1.50 -0.46; O 92: 2.19 -1.71 1.30; O 82: -2.96 0.10 0.82; Ga 35: 3.46 2.57 1.13; O 84: 4.29 2.99 -0.67; O 123: 1.71 3.08 0.68; O 72: 5.56 0.72 -1.59; Zn 49: -1.24 -1.97 -2.31; O 133: -2.03 2.24 -1.35; Ga 44: 5.51 0.06 0.17; Ga 32: 2.74 -0.38 -4.18; O 77: 0.96 -0.19 -4.55; Ga 25: -2.18 0.69 2.63; Zn 65: 0.69 2.63 2.37; Zn 59: 3.45 -0.55 2.32; Ga 43: 1.96 -2.99 -2.33; Ga 39: 1.16 -2.51 2.63; Zn 68: 4.78 -2.25 -2.22; O 160: -2.21 -3.10 -0.86; In 10: -0.37 -3.90 -0.03; O 101: -2.02 -1.11 3.17; O 122: -0.35 -3.37 2.00; In 15: -3.60 -1.56 -0.37; Ga 45: -2.90 1.03 -2.47", "about_this_form": ["This form is a minimum in r²SCAN, but not in HSE06. Relaxing it in HSE06 in our DFT code led to another structure, with a move of 0.7 Å. All values here, HSE06's included, are at r²SCAN's structure.", "The film doesn't go back once this defect is undone, so its changes include a lasting rearrangement."], "atoms": [{"line": "O 1s of atom 152", "is": "the most changed O within 4 Å", "neighbours_(and_how_many_O_each_metal_has)": "Ga at 1.85 Å (5 O), Ga at 1.89 Å (5 O), Zn at 1.92 Å (5 O)", "from_the_defect_Å": 3.03, "in_the_perfect_film": "Ga at 1.80 Å (4 O), Ga at 1.87 Å (4 O), Zn at 2.06 Å (4 O)", "moved_from_there_Å": 0.91, "initial-state_shift_in_r²SCAN_eV": -0.62, "of_which_the_change_from_the_perfect_film_eV": -0.87, "shift_with_the_hole_eV": {"r²SCAN": -0.29, "LAK": -0.3, "HSE06": -0.33}}, {"line": "Zn 2p of atom 71", "is": "the nearest metal to an H on metal", "neighbours": "O at 2.02 and 2.09 Å; H at 1.63 and 1.70 Å; nearest metal Ga at 3.08 Å", "from_the_defect_Å": 1.54, "in_the_perfect_film": "O at 1.90, 1.93, 2.06 and 2.14 Å; nearest metal Ga at 3.03 Å", "moved_from_there_Å": 0.46, "initial-state_shift_in_r²SCAN_eV": 0.97, "of_which_the_change_from_the_perfect_film_eV": 0.86, "shift_with_the_hole_eV": {"r²SCAN": 0.48, "LAK": 0.45, "HSE06": 0.48}}, {"line": "Zn 2p of atom 52", "is": "the nearest metal to an H on metal", "neighbours": "O at 1.92, 2.00 and 2.08 Å; H at 1.69 Å; nearest metal Ga at 2.99 Å", "from_the_defect_Å": 1.69, "in_the_perfect_film": "O at 1.89, 1.90, 2.04 and 2.12 Å; nearest metal In at 2.87 Å", "moved_from_there_Å": 1.05, "initial-state_shift_in_r²SCAN_eV": 0.45, "of_which_the_change_from_the_perfect_film_eV": 0.01, "shift_with_the_hole_eV": {"r²SCAN": 0.13, "LAK": 0.11, "HSE06": 0.13}}], "other_atoms_within_4_Å": {"columns": "the atom (and its neighbours), its distance from the defect in Å, its initial-state shift in r²SCAN, and the change in that from the perfect film, in eV", "rows": ["Zn 51 (4 O and 1 H, was 4 O) 1.65 -0.04 0.07", "O 114 (GaZn2) 2.68 -0.55 -0.17", "O 165 (InGaZn2) 2.74 0.55 0.02", "O 95 (Ga2Zn) 2.85 0.15 0.11", "O 138 (InGaZn2) 2.88 -0.34 -0.53", "O 113 (Ga2Zn) 2.89 -0.25 -0.62", "O 121 (InGaZn) 2.91 0.02 -0.25", "O 92 (GaZn2) 3.07 0.58 0.76", "O 82 (InGaZn2, was InGaZn) 3.08 -0.21 0.58", "Ga 35 (5 O) 3.14 0.07 -0.05", "O 84 (InGaZn2) 3.15 -0.14 -0.36", "O 123 (Ga2Zn) 3.16 0.02 -0.07", "O 72 (In2GaZn) 3.23 0.09 -0.34", "Zn 49 (4 O) 3.28 0.02 -0.25", "O 133 (InGaZn) 3.31 -0.01 -0.03", "Ga 44 (5 O, was 4 O) 3.34 -0.06 -0.01", "Ga 32 (4 O) 3.34 -0.38 -0.24", "O 77 (GaZn2) 3.44 -0.07 -0.09", "Ga 25 (5 O) 3.48 -0.47 0.21", "Zn 65 (4 O) 3.60 0.24 0.05", "Zn 59 (4 O) 3.61 -0.03 0.49", "Ga 43 (4 O) 3.76 0.02 -0.23", "Ga 39 (4 O) 3.81 0.03 0.34", "Zn 68 (5 O, was 4 O) 3.83 0.07 -0.46", "O 160 (In3Zn) 3.90 -0.03 -0.11", "In 10 (6 O) 3.92 -0.03 0.15", "O 101 (InGaZn) 3.92 -0.43 0.24", "O 122 (In2Ga) 3.93 0.19 0.12", "In 15 (6 O, was 5 O) 3.95 -0.04 0.02", "Ga 45 (4 O) 3.95 -0.31 -0.28"]}, "initial-state_shifts_in_r²SCAN_of_the_cell's_95_O": {"mean_change_from_the_perfect_film_of_the_17_within_4_Å_eV": -0.1, "greatest_eV": {"here": 0.6, "at_the_same_sites_in_the_perfect_film": 0.64}, "number_over_+0.8_eV": {"here": 0, "at_the_same_sites_in_the_perfect_film": 0}}, "mean_seconds_for_one_hole_on_16_vCPUs,_with_the_last_two_starting_from_r²SCAN's_orbitals": {"the start in PBEsol": 189, "r²SCAN": 343, "LAK": 416, "HSE06": 2317}, "run_times": ["r²SCAN ground state, with core levels and field gradients, in VASP, 2 runs (168 to 169 atoms): 955 to 1,333 s each on 16 vCPUs (AMD EPYC).", "single points with a core hole in r²SCAN, then LAK, then HSE06, in VASP, 3 runs (169 atoms): 2,680 to 4,404 s each on 16 vCPUs (AMD EPYC, Intel Xeon).", "LAK ground state, with core levels and field gradients, in VASP (169 atoms): 745 s on 16 vCPUs (Intel Xeon).", "HSE06 ground state, with core levels and field gradients, in VASP (169 atoms): 4,115 s on 16 vCPUs (AMD EPYC)."]}